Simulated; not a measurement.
{"subject": "A step of wet etching: the Ge–O bond of Ge(OH)₃–OSiH₃, attacked in water by NH₃, with 3 further water molecules", "context": "The cluster is a free molecule that stands for one site of SiGe's oxide, with no lattice to hold it. The etchant is met in ammonia and the SC-1 clean. Clusters and etchants are crossed systematically, so this needn't be a workable etch, and one step's rate isn't a film's etch rate.", "cluster_smiles": "[OH][Ge:1]([OH])([OH])[O:2][SiH3]", "etchant_smiles": "[NH3:3]", "numbered_atoms": "1 is the centre, 2 leaves it, and 3 or an atom like it attacks. Protons on N, O, S and halogens are free to move, so the names are of the starting forms.", "total_charge": 0, "method": {"search": "A learned potential (OrbMol-v2), with a correction for the solvent that we fitted to DFT, searched at random for the complexes, intermediates and saddles, with protons passing directly or by way of the other molecules. It kept only paths on which the named etchant breaks the named bond, though a water may bind the centre too, and which leave the cluster's other bonds whole. So an attack by another of the molecules, on another bond or on a capping group may be faster. Most of that search ran on a quicker network that we taught to copy the potential, which then refined the lowest. All structures are closed shells, so no path by way of radicals, or of the solid's own electrons and holes, was searched.", "structures_and_vibrations": "B3LYP-D4 in PySCF, in a C-PCM continuum of water with SMD's radii (but at least 2 Å for metals), then converged the lowest candidates, followed each saddle downhill to both its ends by relaxations in short steps, and gave the vibrations, by differences of its forces. Its basis is def2-SVP on H to F, and def2-TZVP on heavier atoms without the main groups' f functions, with diffuse functions on N, chalcogens and halogens. Every structure, vibration and energy here is from DFT or beyond. ", "energies": "Final energies are single points by PySCF, in the def2-TZVPD basis with density fitting, in SMD's continuum of water at 25 °C, with SMD18's radii for Br and I and at least 2 Å for each metal. Elements past Kr have def2's scalar-relativistic core potentials, and there is no other relativity, no spin–orbit coupling and no counterpoise correction. The second continuum is C-PCM, with 1.2 times the van der Waals radii (1.32 Å for H, and at least 2.4 Å for metals) and no surface tensions. The values in a vacuum are on the same structures. There most ions with two or more negative charges don't bind their last electrons, which only the basis holds in. CCSD(T) is a composite estimate of its basis limit in a vacuum, with ωB97M-V's solvation energy added: Hartree–Fock in quadruple zeta, MP2's correlation extrapolated from triple and quadruple zeta (both by PySCF), and Psi4's DLPNO-CCSD(T) less its local MP2 in triple zeta, with its normal cut-offs, but for a tight one on pairs and looser ones on triples. The bases are jun-cc-pV(n+d)Z for H, B to F and Al to Cl, cc-pwCVnZ for the d block, and aug-cc-pwCVnZ less its highest diffuse shell for the heavier p block, with core potentials from Cu on. The d block's outer cores and the heavier p block's d shells are correlated, and other cores are frozen. On 14 small reactions of ours, the local approximation was 0.014 eV (0.6% of their mean size) from canonical CCSD(T) on average, and at most 0.04 eV (3%), and bound every complex a little too weakly.", "charges_and_bond_orders": "Charges, Wiberg's bond orders (both in intrinsic atomic orbitals) and frontier levels are ωB97M-V's in SMD. Atoms are numbered by their lines in that point's own structure, and angles are in degrees.", "free_energies": "A free energy adds to each method's energy the zero-point and thermal terms of a rigid rotor and harmonic oscillator, with Grimme's free-rotor entropy for soft modes, at 1 mol/L. Each state is the lowest arrangement that was found for it, with no symmetry number or entropy of conformers, so values are for one bond. Changes of conformer and of hydrogen bonds, the moves of protons away from an intermediate's centre or within the reactants' and products' complexes, and a metal's uptake of water are all taken to be fast.", "barriers_and_rates": "The barrier is the largest rise in free energy along the path, from the separate reactants, their complex, or any intermediate that is reached before that rise's top. B3LYP-D4, with estimated thermal terms, judges which minima off the path are so reached. But where such a minimum seemed deep enough to raise the barrier, and its way in lay within about 30 kJ/mol of that top, ωB97M-V at 25 °C settles it for all methods. Every method's barrier is along the path that is lowest by ωB97M-V, which needn't be its own lowest. Rates are Eyring's, with no tunnelling or recrossing. The continuum is that of pure water at 25 °C at every temperature, which is a rough stand-in for a hot or concentrated bath, and its own entropy is counted in the energy. Bringing molecules together costs a gas's entropy here, so a barrier from the separate reactants probably grows too fast with temperature, by roughly 15 kJ/mol in 100 K, and these rates give no reliable activation energy."}, "known_errors": "These calculations missed their check against measurements, in every method. On 31 measured rates of molecules in water, ωB97M-V's barriers are 13 kJ/mol (17%) off on average, which is over a hundredfold in rate. It orders 49 of 53 clearly different pairs of molecules' rates rightly, but its differences are about as far off as the measured ones are large. Against 19 etch rates of Si, Ge and their compounds, each taken as one site's barrier, it's 27 kJ/mol (30%) off, and orders only 16 of 21 clear pairs rightly, so it doesn't predict selectivities. Its 22 activation energies are 30 kJ/mol (51%) too low on average. No molecule tested an oxidation, fluoride's attack on Si, or any bond of Si or Ge but Si–O, and nothing tested HfO₂, ZrO₂, a low-k film or any III–V compound but AlN. In our own tests, three new searches in place of the one, with an earlier and less thorough way of following them up, moved 102 barriers by 4 kJ/mol (6%) on average, 13 of them by over 10, and by at most 26. Converging and vibrating the structures again in a triple-zeta basis on every atom moved 21 smaller cases' barriers by 1.2 kJ/mol (1.4%) on average, and by at most 4. The forces leave out the grid's response. Adding it, on a finer grid, moved 34 structures' free energies by 0.3 kJ/mol on average (0.4% of a typical barrier), and by at most 3.", "separate_reactants": {"about": "The zero of every level is the cluster alone at 1 mol/L, and the etchant together with its waters at 1 mol/L, each in the continuum.", "cluster": {"centre": "Ge2", "centre's_charge": 1.8, "centre's_neighbours": [{"atoms": "Ge2–O5", "group": "O(Si), which leaves", "length_ang": 1.762, "bond_order": 0.74, "charge": -0.98, "hydrogen_bonds_accepted": 0}, {"atoms": "Ge2–O1", "group": "OH", "length_ang": 1.772, "bond_order": 0.78, "charge": -0.86, "hydrogen_bonds_accepted": 0, "angle_from_the_leaving_atom": 102}, {"atoms": "Ge2–O3", "group": "OH", "length_ang": 1.771, "bond_order": 0.78, "charge": -0.87, "hydrogen_bonds_accepted": 0, "angle_from_the_leaving_atom": 113}, {"atoms": "Ge2–O4", "group": "OH", "length_ang": 1.771, "bond_order": 0.78, "charge": -0.87, "hydrogen_bonds_accepted": 0, "angle_from_the_leaving_atom": 112}], "highest_filled_eV": -11.138, "lowest_empty_eV": 0.47, "imaginary_modes_counted_as_real_per_cm": ["2i"]}, "etchant_with_its_waters": {"molecules": "NH₃ + 3 H₂O", "highest_filled_eV": -10.594, "imaginary_modes_counted_as_real_per_cm": ["14i"]}}, "mechanism": "associative: the centre takes a new group, and the bond breaks afterwards", "lowest_path_found": [{"point": "the reactants' complex", "molecules": "GeSiH₅O₄⁻ + NH₄⁺ + 3 H₂O", "free_energy_at_25_C_kJ_per_mol": {"ωB97M-V": 28.9, "PBE0-D3(BJ)": 21.7, "r²SCAN-D4": 15.0, "LC-ωPBE-D3(BJ)": 30.3, "ωB97M-V in C-PCM": 28.9}, "energy_without_thermal_terms_by_ωB97M-V_kJ_per_mol": -48.3, "centre": "Ge2", "centre's_charge": 1.71, "centre's_neighbours": [{"atoms": "Ge2–O5", "group": "O(Si), which leaves", "length_ang": 1.806, "bond_order": 0.65, "charge": -0.98, "hydrogen_bonds_accepted": 1}, {"atoms": "Ge2–O1", "group": "OH", "length_ang": 1.788, "bond_order": 0.75, "charge": -0.91, "hydrogen_bonds_accepted": 0, "angle_from_the_leaving_atom": 105}, {"atoms": "Ge2–O3", "group": "OH", "length_ang": 1.793, "bond_order": 0.74, "charge": -0.88, "hydrogen_bonds_accepted": 0, "angle_from_the_leaving_atom": 102}, {"atoms": "Ge2–O4", "group": "O", "length_ang": 1.718, "bond_order": 1.01, "charge": -1.03, "hydrogen_bonds_accepted": 2, "angle_from_the_leaving_atom": 112}], "imaginary_modes_counted_as_real_per_cm": ["5i"]}, {"point": "saddle 1", "what": "Between the two ends of its descents, Ge2–N7 forms.", "unstable_mode_per_cm": "125i", "that_mode_mostly_changes": ["Ge2–N7"], "free_energy_at_25_C_kJ_per_mol": {"ωB97M-V": 36.5, "PBE0-D3(BJ)": 39.8, "r²SCAN-D4": 34.3, "LC-ωPBE-D3(BJ)": 44.4, "ωB97M-V in C-PCM": 31.8}, "energy_without_thermal_terms_by_ωB97M-V_kJ_per_mol": -35.6, "centre": "Ge2", "centre's_charge": 1.75, "centre's_neighbours": [{"atoms": "Ge2–O5", "group": "O(Si), which leaves", "length_ang": 1.812, "bond_order": 0.65, "charge": -0.97, "hydrogen_bonds_accepted": 1}, {"atoms": "Ge2–O1", "group": "OH", "length_ang": 1.775, "bond_order": 0.78, "charge": -0.86, "hydrogen_bonds_accepted": 0, "angle_from_the_leaving_atom": 99}, {"atoms": "Ge2–O3", "group": "OH", "length_ang": 1.768, "bond_order": 0.79, "charge": -0.89, "hydrogen_bonds_accepted": 0, "angle_from_the_leaving_atom": 102}, {"atoms": "Ge2–O4", "group": "OH", "length_ang": 1.771, "bond_order": 0.78, "charge": -0.89, "hydrogen_bonds_accepted": 0, "angle_from_the_leaving_atom": 105}, {"atoms": "Ge2–N7", "group": "NH₃", "length_ang": 2.83, "bond_order": 0.11, "charge": -0.84, "hydrogen_bonds_accepted": 0, "angle_from_the_leaving_atom": 174}]}, {"point": "intermediate 1", "what": "an adduct", "molecules": "GeSiH₉NO₄ + 3 H₂O", "free_energy_at_25_C_kJ_per_mol": {"ωB97M-V": 10.4, "PBE0-D3(BJ)": 12.3, "r²SCAN-D4": 4.4, "LC-ωPBE-D3(BJ)": 14.6, "ωB97M-V in C-PCM": 9.5}, "energy_without_thermal_terms_by_ωB97M-V_kJ_per_mol": -71.6, "centre": "Ge2", "centre's_charge": 1.7, "centre's_neighbours": [{"atoms": "Ge2–O5", "group": "O(Si), which leaves", "length_ang": 1.862, "bond_order": 0.59, "charge": -1.01, "hydrogen_bonds_accepted": 0}, {"atoms": "Ge2–O1", "group": "OH", "length_ang": 1.821, "bond_order": 0.68, "charge": -0.85, "hydrogen_bonds_accepted": 1, "angle_from_the_leaving_atom": 93}, {"atoms": "Ge2–O3", "group": "OH", "length_ang": 1.79, "bond_order": 0.75, "charge": -0.9, "hydrogen_bonds_accepted": 0, "angle_from_the_leaving_atom": 93}, {"atoms": "Ge2–O4", "group": "OH", "length_ang": 1.808, "bond_order": 0.72, "charge": -0.89, "hydrogen_bonds_accepted": 0, "angle_from_the_leaving_atom": 93}, {"atoms": "Ge2–N7", "group": "NH₃", "length_ang": 2.083, "bond_order": 0.44, "charge": -0.74, "hydrogen_bonds_accepted": 0, "angle_from_the_leaving_atom": 175}]}, {"point": "saddle 2", "what": "Between the two ends of its descents, Ge2–O8 forms.", "unstable_mode_per_cm": "72i", "that_mode_mostly_changes": ["Ge2–O8"], "free_energy_at_25_C_kJ_per_mol": {"ωB97M-V": 30.7, "PBE0-D3(BJ)": 38.4, "r²SCAN-D4": 26.0, "LC-ωPBE-D3(BJ)": 37.9, "ωB97M-V in C-PCM": 30.6}, "energy_without_thermal_terms_by_ωB97M-V_kJ_per_mol": -45.6, "centre": "Ge2", "centre's_charge": 1.69, "centre's_neighbours": [{"atoms": "Ge2–O5", "group": "O(Si), which leaves", "length_ang": 1.818, "bond_order": 0.64, "charge": -1.0, "hydrogen_bonds_accepted": 0}, {"atoms": "Ge2–O1", "group": "OH", "length_ang": 1.823, "bond_order": 0.69, "charge": -0.89, "hydrogen_bonds_accepted": 0, "angle_from_the_leaving_atom": 105}, {"atoms": "Ge2–O3", "group": "OH", "length_ang": 1.868, "bond_order": 0.61, "charge": -0.85, "hydrogen_bonds_accepted": 1, "angle_from_the_leaving_atom": 100}, {"atoms": "Ge2–O4", "group": "OH", "length_ang": 1.828, "bond_order": 0.69, "charge": -0.89, "hydrogen_bonds_accepted": 0, "angle_from_the_leaving_atom": 103}, {"atoms": "Ge2–N7", "group": "NH₃", "length_ang": 2.045, "bond_order": 0.46, "charge": -0.74, "hydrogen_bonds_accepted": 0, "angle_from_the_leaving_atom": 91}, {"atoms": "Ge2–O8", "group": "OH₂", "length_ang": 2.78, "bond_order": 0.09, "charge": -0.8, "hydrogen_bonds_accepted": 0, "angle_from_the_leaving_atom": 170}]}, {"point": "intermediate 2", "what": "an adduct", "molecules": "GeSiH₁₁NO₅ + 2 H₂O", "free_energy_at_25_C_kJ_per_mol": {"ωB97M-V": 28.9, "PBE0-D3(BJ)": 37.1, "r²SCAN-D4": 21.4, "LC-ωPBE-D3(BJ)": 36.7, "ωB97M-V in C-PCM": 28.4}, "energy_without_thermal_terms_by_ωB97M-V_kJ_per_mol": -53.6, "centre": "Ge2", "centre's_charge": 1.66, "centre's_neighbours": [{"atoms": "Ge2–O5", "group": "O(Si), which leaves", "length_ang": 1.859, "bond_order": 0.58, "charge": -1.01, "hydrogen_bonds_accepted": 0}, {"atoms": "Ge2–O1", "group": "OH", "length_ang": 1.85, "bond_order": 0.64, "charge": -0.92, "hydrogen_bonds_accepted": 0, "angle_from_the_leaving_atom": 98}, {"atoms": "Ge2–O3", "group": "OH", "length_ang": 1.876, "bond_order": 0.59, "charge": -0.85, "hydrogen_bonds_accepted": 1, "angle_from_the_leaving_atom": 97}, {"atoms": "Ge2–O4", "group": "OH", "length_ang": 1.863, "bond_order": 0.62, "charge": -0.93, "hydrogen_bonds_accepted": 0, "angle_from_the_leaving_atom": 95}, {"atoms": "Ge2–N7", "group": "NH₃", "length_ang": 2.058, "bond_order": 0.45, "charge": -0.74, "hydrogen_bonds_accepted": 0, "angle_from_the_leaving_atom": 88}, {"atoms": "Ge2–O8", "group": "OH₂", "length_ang": 2.137, "bond_order": 0.31, "charge": -0.7, "hydrogen_bonds_accepted": 0, "angle_from_the_leaving_atom": 171}]}, {"point": "saddle 3", "what": "Between the two ends of its descents, H22 moves from O9 to O5 and H25 moves from O10 to O9.", "unstable_mode_per_cm": "557i", "that_mode_mostly_changes": ["O5–H22", "O9–H22"], "free_energy_at_25_C_kJ_per_mol": {"ωB97M-V": 66.0, "PBE0-D3(BJ)": 67.0, "r²SCAN-D4": 47.6, "LC-ωPBE-D3(BJ)": 69.8, "ωB97M-V in C-PCM": 63.7}, "energy_without_thermal_terms_by_ωB97M-V_kJ_per_mol": -14.6, "centre": "Ge2", "centre's_charge": 1.65, "centre's_neighbours": [{"atoms": "Ge2–O5", "group": "O(Si), which leaves", "length_ang": 2.001, "bond_order": 0.42, "charge": -0.91, "hydrogen_bonds_accepted": 1}, {"atoms": "Ge2–O1", "group": "OH", "length_ang": 1.891, "bond_order": 0.58, "charge": -0.87, "hydrogen_bonds_accepted": 1, "angle_from_the_leaving_atom": 87}, {"atoms": "Ge2–O3", "group": "OH", "length_ang": 1.875, "bond_order": 0.6, "charge": -0.91, "hydrogen_bonds_accepted": 0, "angle_from_the_leaving_atom": 88}, {"atoms": "Ge2–O4", "group": "OH", "length_ang": 1.869, "bond_order": 0.62, "charge": -0.93, "hydrogen_bonds_accepted": 0, "angle_from_the_leaving_atom": 175}, {"atoms": "Ge2–N7", "group": "NH₃", "length_ang": 2.07, "bond_order": 0.44, "charge": -0.74, "hydrogen_bonds_accepted": 0, "angle_from_the_leaving_atom": 85}, {"atoms": "Ge2–O10", "group": "OH", "length_ang": 1.904, "bond_order": 0.56, "charge": -0.87, "hydrogen_bonds_accepted": 1, "angle_from_the_leaving_atom": 86}], "other_changing_bonds": [{"atoms": "O5–H22", "length_ang": 1.253, "bond_order": 0.37}, {"atoms": "O9–H22", "length_ang": 1.168, "bond_order": 0.46}, {"atoms": "O10–H25", "length_ang": 1.628, "bond_order": 0.15}]}, {"point": "intermediate 3", "what": "an adduct", "molecules": "GeSiH₁₁NO₅ + 2 H₂O", "free_energy_at_25_C_kJ_per_mol": {"ωB97M-V": 48.7, "PBE0-D3(BJ)": 56.8, "r²SCAN-D4": 41.7, "LC-ωPBE-D3(BJ)": 55.9, "ωB97M-V in C-PCM": 50.1}, "energy_without_thermal_terms_by_ωB97M-V_kJ_per_mol": -35.1, "centre": "Ge2", "centre's_charge": 1.67, "centre's_neighbours": [{"atoms": "Ge2–O5", "group": "OH(Si), which leaves", "length_ang": 2.171, "bond_order": 0.28, "charge": -0.84, "hydrogen_bonds_accepted": 0}, {"atoms": "Ge2–O1", "group": "OH", "length_ang": 1.858, "bond_order": 0.62, "charge": -0.9, "hydrogen_bonds_accepted": 0, "angle_from_the_leaving_atom": 82}, {"atoms": "Ge2–O3", "group": "OH", "length_ang": 1.855, "bond_order": 0.64, "charge": -0.92, "hydrogen_bonds_accepted": 0, "angle_from_the_leaving_atom": 85}, {"atoms": "Ge2–O4", "group": "OH", "length_ang": 1.851, "bond_order": 0.64, "charge": -0.93, "hydrogen_bonds_accepted": 0, "angle_from_the_leaving_atom": 175}, {"atoms": "Ge2–N7", "group": "NH₃", "length_ang": 2.061, "bond_order": 0.45, "charge": -0.74, "hydrogen_bonds_accepted": 0, "angle_from_the_leaving_atom": 84}, {"atoms": "Ge2–O8", "group": "OH", "length_ang": 1.885, "bond_order": 0.58, "charge": -0.87, "hydrogen_bonds_accepted": 1, "angle_from_the_leaving_atom": 85}]}, {"point": "saddle 4", "what": "Between the two ends of its descents, Ge2–O5 breaks.", "unstable_mode_per_cm": "42i", "that_mode_mostly_changes": ["Ge2–O5"], "free_energy_at_25_C_kJ_per_mol": {"ωB97M-V": 44.9, "PBE0-D3(BJ)": 52.6, "r²SCAN-D4": 39.4, "LC-ωPBE-D3(BJ)": 52.2, "ωB97M-V in C-PCM": 46.8}, "energy_without_thermal_terms_by_ωB97M-V_kJ_per_mol": -34.2, "note": "By ωB97M-V, with the thermal terms, it lies under a neighbouring minimum, and so is no barrier from that side.", "centre": "Ge2", "centre's_charge": 1.68, "centre's_neighbours": [{"atoms": "Ge2–O5", "group": "OH(Si), which leaves", "length_ang": 2.538, "bond_order": 0.13, "charge": -0.89, "hydrogen_bonds_accepted": 0}, {"atoms": "Ge2–O1", "group": "OH", "length_ang": 1.846, "bond_order": 0.65, "charge": -0.89, "hydrogen_bonds_accepted": 0, "angle_from_the_leaving_atom": 78}, {"atoms": "Ge2–O3", "group": "OH", "length_ang": 1.833, "bond_order": 0.67, "charge": -0.9, "hydrogen_bonds_accepted": 0, "angle_from_the_leaving_atom": 81}, {"atoms": "Ge2–O4", "group": "OH", "length_ang": 1.828, "bond_order": 0.67, "charge": -0.92, "hydrogen_bonds_accepted": 0, "angle_from_the_leaving_atom": 172}, {"atoms": "Ge2–N7", "group": "NH₃", "length_ang": 2.05, "bond_order": 0.46, "charge": -0.74, "hydrogen_bonds_accepted": 0, "angle_from_the_leaving_atom": 77}, {"atoms": "Ge2–O8", "group": "OH", "length_ang": 1.868, "bond_order": 0.62, "charge": -0.86, "hydrogen_bonds_accepted": 1, "angle_from_the_leaving_atom": 86}]}, {"point": "the products' complex", "molecules": "GeH₇NO₄ + SiH₄O + 2 H₂O", "free_energy_at_25_C_kJ_per_mol": {"ωB97M-V": 18.7, "PBE0-D3(BJ)": 19.4, "r²SCAN-D4": 11.2, "LC-ωPBE-D3(BJ)": 21.3, "ωB97M-V in C-PCM": 24.0}, "energy_without_thermal_terms_by_ωB97M-V_kJ_per_mol": -58.5, "centre": "Ge2", "centre's_charge": 1.71, "centre's_neighbours": [{"atoms": "Ge2–O5", "group": "OH(Si), which leaves", "length_ang": 3.86, "bond_order": 0, "charge": -0.92, "hydrogen_bonds_accepted": 1}, {"atoms": "Ge2–O1", "group": "OH", "length_ang": 1.811, "bond_order": 0.71, "charge": -0.89, "hydrogen_bonds_accepted": 0}, {"atoms": "Ge2–O3", "group": "OH", "length_ang": 1.8, "bond_order": 0.72, "charge": -0.86, "hydrogen_bonds_accepted": 1}, {"atoms": "Ge2–O4", "group": "OH", "length_ang": 1.809, "bond_order": 0.72, "charge": -0.89, "hydrogen_bonds_accepted": 0}, {"atoms": "Ge2–N7", "group": "NH₃", "length_ang": 2.067, "bond_order": 0.44, "charge": -0.74, "hydrogen_bonds_accepted": 0}, {"atoms": "Ge2–O8", "group": "OH", "length_ang": 1.885, "bond_order": 0.59, "charge": -0.85, "hydrogen_bonds_accepted": 1}]}], "barrier": {"at_25_C_kJ_per_mol": {"ωB97M-V": 66.0, "PBE0-D3(BJ)": 67.0, "r²SCAN-D4": 47.6, "LC-ωPBE-D3(BJ)": 69.8, "ωB97M-V in C-PCM": 63.7}, "range_over_the_methods_kJ_per_mol": 22.2, "that_range_as_percent_of_ωB97M-V's_barrier": 34, "by_ωB97M-V_it_runs": "from the separate reactants to saddle 3", "its_parts_by_ωB97M-V_kJ_per_mol": {"energy_in_a_vacuum": -57.5, "the_continuum": 42.8, "zero_point_energy": 11.0, "thermal_enthalpy": -9.9, "minus_T_times_entropy": 79.6}, "the_same_rise_by_the_structures'_B3LYP-D4_kJ_per_mol": 65.0}, "rates": [{"celsius": 25, "barrier_by_ωB97M-V_kJ_per_mol": 66.0, "log10_of_the_rate_per_second_with_1_mol_per_L_of_etchant": {"ωB97M-V": 1.2, "PBE0-D3(BJ)": 1.1, "r²SCAN-D4": 4.5, "LC-ωPBE-D3(BJ)": 0.6, "ωB97M-V in C-PCM": 1.6}, "log10_of_the_dilute_rate_constant_from_the_separate_reactants_by_ωB97M-V_L_per_mol_s": 1.2}, {"celsius": 80, "barrier_by_ωB97M-V_kJ_per_mol": 79.9, "log10_of_the_rate_per_second_with_1_mol_per_L_of_etchant": {"ωB97M-V": 1.1, "PBE0-D3(BJ)": 0.9, "r²SCAN-D4": 3.8, "LC-ωPBE-D3(BJ)": 0.5, "ωB97M-V in C-PCM": 1.4}}], "another_path": {"mechanism": "associative: the centre takes a new group, and the bond breaks afterwards", "points": ["the reactants' complex", "saddle 1", "intermediate 1", {"point": "saddle 5", "what": "Between the two ends of its descents, Ge2–O5 breaks.", "unstable_mode_per_cm": "104i", "that_mode_mostly_changes": ["Ge2–O5"], "free_energy_at_25_C_kJ_per_mol": {"ωB97M-V": 82.5, "PBE0-D3(BJ)": 74.0, "r²SCAN-D4": 67.2, "LC-ωPBE-D3(BJ)": 83.6, "ωB97M-V in C-PCM": 82.2}, "energy_without_thermal_terms_by_ωB97M-V_kJ_per_mol": 5.0, "centre": "Ge2", "centre's_charge": 1.74, "centre's_neighbours": [{"atoms": "Ge2–O5", "group": "O(Si), which leaves", "length_ang": 2.802, "bond_order": 0.09, "charge": -1.06, "hydrogen_bonds_accepted": 2}, {"atoms": "Ge2–O1", "group": "OH", "length_ang": 1.761, "bond_order": 0.82, "charge": -0.88, "hydrogen_bonds_accepted": 0, "angle_from_the_leaving_atom": 89}, {"atoms": "Ge2–O3", "group": "OH", "length_ang": 1.757, "bond_order": 0.82, "charge": -0.89, "hydrogen_bonds_accepted": 0, "angle_from_the_leaving_atom": 90}, {"atoms": "Ge2–O4", "group": "OH", "length_ang": 1.766, "bond_order": 0.81, "charge": -0.89, "hydrogen_bonds_accepted": 0, "angle_from_the_leaving_atom": 64}, {"atoms": "Ge2–N7", "group": "NH₃", "length_ang": 1.955, "bond_order": 0.57, "charge": -0.74, "hydrogen_bonds_accepted": 0, "angle_from_the_leaving_atom": 163}]}, "the products' complex"], "barrier_at_25_C_kJ_per_mol": {"ωB97M-V": 82.5, "PBE0-D3(BJ)": 74.0, "r²SCAN-D4": 67.2, "LC-ωPBE-D3(BJ)": 83.6, "ωB97M-V in C-PCM": 82.2}}, "other_minima": [{"point": "intermediate 4", "what": "an adduct", "molecules": "GeSiH₇O₅⁻ + NH₄⁺ + 2 H₂O", "free_energy_at_25_C_kJ_per_mol": {"ωB97M-V": 10.2, "PBE0-D3(BJ)": 11.0, "r²SCAN-D4": 0.7, "LC-ωPBE-D3(BJ)": 14.5, "ωB97M-V in C-PCM": 5.9}, "energy_without_thermal_terms_by_ωB97M-V_kJ_per_mol": -73.5, "centre": "Ge2", "centre's_charge": 1.71, "centre's_neighbours": [{"atoms": "Ge2–O5", "group": "O(Si), which leaves", "length_ang": 1.891, "bond_order": 0.56, "charge": -1.02, "hydrogen_bonds_accepted": 0}, {"atoms": "Ge2–O1", "group": "OH", "length_ang": 1.829, "bond_order": 0.67, "charge": -0.87, "hydrogen_bonds_accepted": 1, "angle_from_the_leaving_atom": 90}, {"atoms": "Ge2–O3", "group": "OH", "length_ang": 1.816, "bond_order": 0.71, "charge": -0.89, "hydrogen_bonds_accepted": 0, "angle_from_the_leaving_atom": 92}, {"atoms": "Ge2–O4", "group": "OH", "length_ang": 1.829, "bond_order": 0.66, "charge": -0.85, "hydrogen_bonds_accepted": 1, "angle_from_the_leaving_atom": 89}, {"atoms": "Ge2–O8", "group": "OH", "length_ang": 1.888, "bond_order": 0.58, "charge": -0.88, "hydrogen_bonds_accepted": 1, "angle_from_the_leaving_atom": 178}]}], "net_reaction": {"about": "That bond's reaction with the neutral reagent, between separate molecules in the continuum with no explicit water, each at 1 mol/L but for water, which is pure. Against eight measured equilibria, ωB97M-V's net reactions are 28 kJ/mol (109%) too favourable for the four in which HF replaces a borate's OH, and 6 (47%) off on average for the rest.", "smiles": "N + [OH][Ge]([OH])([OH])[O][SiH3] >> O[SiH3] + [NH2][Ge]([OH])([OH])[OH]", "free_energy_at_25_C_kJ_per_mol": {"ωB97M-V": 22.6, "PBE0-D3(BJ)": 21.3, "r²SCAN-D4": 25.6, "LC-ωPBE-D3(BJ)": 22.0, "CCSD(T)": 22.8, "ωB97M-V in C-PCM": 28.3}, "energy_without_thermal_terms_by_ωB97M-V_kJ_per_mol": 25.0}, "other_saddles_or_held_points": {"about": "These are the structures' own B3LYP-D4 energies, with no thermal terms, above the reactants' complex. None is on the paths above.", "list": [{"between": ["the reactants' complex", "an adduct"], "is_a_saddle": true, "energy_kJ_per_mol": 28.9, "changing_bonds_ang": ["Ge–O 2.47"]}, {"between": ["the reactants' complex", "intermediate 4"], "is_a_saddle": true, "energy_kJ_per_mol": 30.8, "changing_bonds_ang": ["Ge–O 2.52"]}, {"between": ["intermediate 4", "a side reaction's product"], "is_a_saddle": true, "energy_kJ_per_mol": 54.8, "changing_bonds_ang": ["Ge–O 2.65"]}, {"between": ["the products' complex", "an adduct"], "is_a_saddle": true, "energy_kJ_per_mol": 58.2, "changing_bonds_ang": ["Ge–O 2.71"]}, {"between": ["an adduct", "an adduct"], "is_a_saddle": true, "energy_kJ_per_mol": 62.5, "changing_bonds_ang": ["O–H 1.23", "O–H 1.19"]}, {"between": ["the products' complex", "intermediate 2"], "is_a_saddle": true, "energy_kJ_per_mol": 67.3, "changing_bonds_ang": ["Ge–O 1.95", "O–H 1.50", "O–H 1.49", "O–H 1.04", "O–H 1.25", "O–H 1.04", "O–H 1.17"]}, {"between": ["intermediate 1", "an adduct"], "is_a_saddle": true, "energy_kJ_per_mol": 67.3, "changing_bonds_ang": ["N–H 1.51", "O–H 1.08", "O–H 1.20", "O–H 1.23"]}, {"between": ["intermediate 1", "an adduct"], "is_a_saddle": true, "energy_kJ_per_mol": 74.0, "changing_bonds_ang": ["Ge–O 2.06", "O–H 1.36", "O–H 1.15", "O–H 1.11", "O–H 1.28"]}]}, "starts_in_the_search": 9085, "series": ["Ge–OSiH₃, with OH or F on the centre, in which what changes is the number of F groups on the centre", "Ge(OH)₃–OSiH₃ with each etchant"], "structures_ang": {"the separate cluster": ["O 1.865 -1.162 -1.121", "Ge 0.266 -0.451 -0.840", "O -0.191 0.815 -1.991", "O -1.086 -1.580 -1.021", "O 0.420 0.152 0.808", "Si -0.483 0.978 1.921", "H 1.944 -1.561 -2.004", "H 0.478 1.516 -2.065", "H -0.996 -2.368 -0.460", "H -0.630 2.396 1.510", "H 0.240 0.899 3.210", "H -1.827 0.366 2.054"], "the reactants' complex": ["O -0.068 2.216 -0.145", "Ge -0.724 0.919 0.897", "O -1.840 1.750 2.028", "O 0.459 -0.104 1.610", "O -1.872 0.005 -0.156", "Si -3.491 -0.313 -0.111", "N 2.892 0.386 0.636", "O 1.649 0.874 -1.886", "O 0.872 -2.447 0.442", "O -0.019 -1.267 -1.890", "H 0.560 1.848 -0.811", "H -1.414 1.957 2.875", "H 1.938 0.201 1.106", "H -4.283 0.932 -0.275", "H -3.785 -1.235 -1.234", "H -3.872 -0.957 1.171", "H 3.356 1.194 1.062", "H 2.702 0.580 -0.366", "H 3.502 -0.433 0.721", "H 1.076 0.069 -1.998", "H 1.898 1.160 -2.778", "H 0.658 -1.598 0.934", "H 0.250 -3.107 0.784", "H -0.789 -0.828 -1.474", "H 0.344 -1.803 -1.143"], "saddle 1": ["O -1.344 1.294 -1.985", "Ge -0.448 0.451 -0.705", "O 1.133 -0.216 -1.131", "O -1.469 -0.534 0.354", "O 0.020 1.885 0.299", "Si -0.369 3.490 0.261", "N -1.245 -1.595 -2.491", "O 0.272 -1.575 2.201", "O 1.426 0.864 2.476", "O 1.324 -2.713 -0.068", "H -1.640 0.627 -2.628", "H 1.232 -1.156 -0.822", "H -0.930 -0.950 1.073", "H 0.138 4.131 -0.978", "H -1.839 3.685 0.336", "H 0.274 4.117 1.439", "H -0.872 -1.649 -3.442", "H -0.791 -2.342 -1.960", "H -2.235 -1.844 -2.548", "H 0.750 -0.728 2.407", "H 0.016 -1.963 3.051", "H 0.984 1.296 1.710", "H 2.370 0.876 2.260", "H 1.010 -2.433 0.824", "H 2.234 -3.018 0.067"], "intermediate 1": ["O 0.983 -0.122 -1.622", "Ge -0.530 0.668 -0.986", "O -1.409 -0.090 0.378", "O -0.959 2.331 -1.552", "O -1.602 -0.155 -2.267", "Si -2.793 -1.267 -2.167", "N 0.772 1.659 0.304", "O 2.444 -1.581 0.179", "O -0.462 0.362 2.916", "O 2.102 -0.538 2.671", "H 0.748 -0.698 -2.367", "H -1.057 0.105 1.282", "H -1.616 2.261 -2.263", "H -2.345 -2.524 -1.508", "H -3.982 -0.761 -1.429", "H -3.225 -1.603 -3.550", "H 0.274 2.308 0.919", "H 1.300 1.015 0.901", "H 1.450 2.206 -0.233", "H 1.944 -1.053 -0.492", "H 3.364 -1.570 -0.125", "H 0.467 0.019 2.889", "H -0.926 -0.207 3.547", "H 2.274 -0.904 1.765", "H 2.782 0.138 2.809"], "saddle 2": ["O -1.447 0.132 0.360", "Ge 0.300 0.489 0.740", "O 0.745 0.314 -1.066", "O 1.922 -0.071 1.370", "O 0.390 2.298 0.898", "Si 0.450 3.467 -0.250", "N -0.296 0.324 2.690", "O 0.069 -2.272 0.970", "O -1.351 -3.148 -1.230", "O -0.595 -1.127 -2.898", "H -1.567 -0.022 -0.588", "H 1.688 0.451 -1.244", "H 2.459 -0.477 0.674", "H -0.676 3.354 -1.214", "H 1.724 3.431 -1.015", "H 0.353 4.777 0.442", "H -1.181 0.811 2.857", "H 0.403 0.711 3.331", "H -0.431 -0.661 2.936", "H 0.947 -2.674 0.889", "H -0.043 -0.589 -2.269", "H -2.306 -3.059 -1.086", "H -0.440 -2.617 0.197", "H -1.124 -2.444 -1.889", "H 0.009 -1.400 -3.605"], "intermediate 2": ["O -1.547 0.173 0.268", "Ge 0.251 0.224 0.700", "O 0.729 0.196 -1.113", "O 1.972 -0.181 1.287", "O 0.407 2.060 0.945", "Si 0.635 3.239 -0.160", "N -0.405 0.089 2.646", "O 0.124 -1.909 0.749", "O -1.299 -2.995 -1.195", "O -0.733 -1.039 -2.973", "H -1.661 0.102 -0.690", "H 1.685 0.071 -1.194", "H 2.420 0.652 1.499", "H -0.408 3.239 -1.222", "H 1.963 3.151 -0.827", "H 0.569 4.547 0.546", "H -1.307 0.557 2.767", "H 0.264 0.525 3.287", "H -0.520 -0.885 2.936", "H 1.003 -2.318 0.697", "H -0.130 -0.561 -2.336", "H -2.248 -2.975 -0.999", "H -0.432 -2.323 0.020", "H -1.165 -2.332 -1.924", "H -0.170 -1.307 -3.715"], "saddle 3": ["O 0.074 -0.834 1.617", "Ge 1.014 -0.262 0.079", "O 1.654 1.300 0.896", "O 2.546 -1.281 0.411", "O -0.628 0.761 -0.429", "Si -0.939 2.346 -0.073", "N 1.826 0.522 -1.656", "O -2.460 -1.649 1.459", "O -2.133 -0.992 -1.073", "O 0.338 -1.646 -1.039", "H 0.623 -1.473 2.094", "H 1.428 1.270 1.837", "H 3.128 -0.791 1.009", "H -2.295 2.627 -0.615", "H -0.961 2.611 1.385", "H 0.028 3.252 -0.735", "H 2.568 -0.086 -2.010", "H 2.232 1.449 -1.501", "H 1.122 0.610 -2.393", "H -1.515 -1.339 1.591", "H -3.006 -1.044 1.983", "H -1.527 -0.034 -0.791", "H -2.458 -1.288 -0.168", "H 0.619 -2.503 -0.685", "H -1.278 -1.525 -1.193"], "intermediate 3": ["O 1.904 0.227 1.379", "Ge 0.072 0.415 1.138", "O -1.603 0.853 0.473", "O -0.282 0.717 2.929", "O 0.633 0.149 -0.943", "Si 2.190 -0.196 -1.461", "N 0.513 2.396 0.781", "O -0.248 -1.442 1.115", "O -1.908 -2.492 -0.700", "O -1.296 -0.595 -2.513", "H 2.093 -0.684 1.647", "H -2.094 0.040 0.283", "H -1.230 0.880 3.047", "H 3.074 0.959 -1.205", "H 2.078 -0.411 -2.926", "H 2.722 -1.428 -0.840", "H 0.665 2.582 -0.214", "H 1.358 2.684 1.282", "H -0.255 2.998 1.090", "H -0.476 -1.727 2.013", "H -0.134 -0.075 -1.570", "H -2.803 -2.482 -0.329", "H -1.319 -2.126 0.019", "H -1.652 -1.306 -1.914", "H -2.004 0.064 -2.581"], "saddle 4": ["O 1.564 0.307 1.651", "Ge -0.236 0.499 1.289", "O -1.740 0.872 0.310", "O -0.896 0.893 2.947", "O 0.735 0.290 -1.047", "Si 2.280 -0.268 -1.273", "N 0.288 2.429 0.842", "O -0.591 -1.330 1.153", "O -1.797 -2.509 -0.935", "O -1.110 -0.609 -2.733", "H 1.798 -0.597 1.906", "H -2.207 0.057 0.076", "H -0.194 0.829 3.612", "H 3.237 0.780 -0.854", "H 2.468 -0.551 -2.720", "H 2.538 -1.519 -0.520", "H -0.518 3.057 0.904", "H 0.650 2.478 -0.114", "H 1.014 2.781 1.472", "H 0.087 -1.894 1.553", "H 0.034 0.001 -1.701", "H -2.733 -2.601 -0.703", "H -1.366 -2.103 -0.134", "H -1.473 -1.317 -2.138", "H -1.832 0.028 -2.843"], "the products' complex": ["O -0.637 1.740 -1.088", "Ge -1.121 0.991 0.489", "O -1.048 -0.797 0.682", "O -2.070 1.977 1.672", "O 2.575 -0.119 0.455", "Si 2.856 -0.268 -1.167", "N -2.938 0.658 -0.438", "O 0.545 1.258 1.329", "O -1.104 -2.181 -1.700", "O 1.136 -1.988 1.899", "H 0.267 2.087 -1.036", "H -0.256 -1.138 1.164", "H -1.496 2.300 2.384", "H 2.905 1.065 -1.822", "H 1.800 -1.077 -1.830", "H 4.160 -0.954 -1.319", "H -2.829 0.059 -1.261", "H -3.371 1.532 -0.748", "H -3.599 0.194 0.192", "H 0.761 2.200 1.413", "H 1.810 0.466 0.761", "H 1.811 -1.480 1.396", "H -0.275 -1.939 -2.139", "H -1.075 -1.691 -0.844", "H 1.192 -2.893 1.556"], "saddle 5": ["O -1.645 0.846 0.845", "Ge 0.021 1.086 1.362", "O 0.938 -0.360 1.754", "O 0.925 2.447 0.692", "O 0.830 0.846 -1.310", "Si 2.027 -0.092 -1.847", "N -0.310 1.789 3.156", "O 0.325 -2.592 0.440", "O -1.656 -2.371 -1.419", "O -1.601 0.314 -1.780", "H -1.740 0.679 -0.134", "H 0.688 -1.167 1.214", "H 1.092 2.107 -0.238", "H 3.013 -0.444 -0.779", "H 2.820 0.556 -2.940", "H 1.531 -1.387 -2.407", "H 0.569 1.958 3.661", "H -0.866 1.133 3.719", "H -0.822 2.680 3.123", "H 1.091 -2.942 -0.038", "H -0.604 0.559 -1.718", "H -2.512 -2.604 -1.030", "H -0.392 -2.514 -0.243", "H -2.001 0.877 -2.459", "H -1.720 -1.404 -1.625"], "intermediate 4": ["O 1.245 1.081 -0.921", "Ge 0.510 -0.578 -1.148", "O 1.001 -1.542 -2.606", "O -0.674 -1.217 0.091", "O -0.932 0.206 -2.088", "Si -2.532 -0.092 -2.144", "N 0.908 1.647 1.838", "O 1.902 -1.365 -0.146", "O 2.259 -0.761 2.442", "O -1.771 0.666 1.758", "H 0.704 1.722 -1.409", "H 0.426 -1.303 -3.349", "H -0.216 -1.799 0.718", "H -2.840 -1.542 -2.289", "H -3.249 0.403 -0.937", "H -3.104 0.613 -3.324", "H 1.122 1.637 0.817", "H -0.115 1.477 1.942", "H 1.180 2.535 2.268", "H -2.437 1.166 1.264", "H 2.745 -1.328 -0.621", "H 1.425 0.846 2.265", "H -1.452 -0.024 1.124", "H 1.764 -1.410 2.964", "H 2.132 -1.038 1.491"]}, "run_times": ["search by a learned potential (OrbMol-v2) plus a model of solvation (25 atoms): 498 s on 32 vCPUs (AMD EPYC).", "convergence of saddles, with the descents to their ends, by B3LYP-D4 in C-PCM water, in PySCF, 16 runs (25 atoms): 143 to 1,351 s each on 8 vCPUs (AMD EPYC, Intel Xeon).", "relaxation of the lowest candidates by B3LYP-D4 in C-PCM water, in PySCF, 6 runs (25 atoms): 281 to 486 s each on 8 vCPUs (AMD EPYC, Intel Xeon).", "vibrations by B3LYP-D4 in C-PCM water, in PySCF, 11 runs (25 atoms): 517 to 1,197 s each on 16 vCPUs (AMD EPYC, Intel Xeon).", "def2-TZVPD single points in PySCF, in four functionals in SMD water, and in ωB97M-V also in C-PCM and a vacuum, 21 runs (4 to 25 atoms): 14 to 881 s each on 4 vCPUs (AMD EPYC, Intel Xeon).", "search by a learned potential (OrbMol-v2) plus a model of solvation, 2 runs (12 to 13 atoms): 72 to 248 s each on 16 vCPUs (AMD EPYC).", "relaxation of the lowest candidates by B3LYP-D4 in C-PCM water, in PySCF, 5 runs (4 to 13 atoms): 17 to 307 s each on 4 vCPUs (AMD EPYC, Intel Xeon).", "vibrations by B3LYP-D4 in C-PCM water, in PySCF, 5 runs (4 to 13 atoms): 12 to 275 s each on 4 vCPUs (AMD EPYC).", "search by a learned potential (OrbMol-v2) plus a model of solvation, 3 runs (4 to 10 atoms): 14 to 231 s each on 4 vCPUs (AMD EPYC)."]}